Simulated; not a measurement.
{"title": "On bare monoclinic HfO₂(-111), WOF₄ hands one F to one Hf atom, while the rest of it bonds to an O atom", "sort": "barrier of a ligand's transfer to an oxide", "process": "A model of a step in thermal atomic layer etching. Materials and reagents are varied systematically, so this pair needn't be a known or workable etch.", "equation": "O* + WOF₄ → O–WOF₃* + F*", "notation": "A star marks what is bound to the surface. Each gas is the one written molecule, though some would condense or form dimers, as those of Al and Ga do strongly.", "surface": "bare monoclinic HfO₂(-111). The reacting atom is one of the top Hf atoms, chosen for its low coordination. It starts with 6 O as neighbours. Only paths that hand the ligand to that atom were searched.", "series": [{"series": "On oxides, WOF₄ hands one F to a metal atom, while the rest of it bonds to an O atom", "what_changes": "the surface", "here": "bare monoclinic HfO₂(-111)"}, {"series": "On bare monoclinic HfO₂(-111), a reagent hands one F to one Hf atom, while the rest of it bonds to an O atom", "what_changes": "the reagent", "here": "WOF₄"}], "method": {"slab": "The slab was cut from the bulk crystal, with 3 trilayers, of which the lowest is held. Its back is bare and relaxed. For this record DFT relaxed all but the 36 held atoms of the slab's 108 (Hf₃₆O₇₂), in a periodic cell of 11.87 by 12.09 Å at 114° (1.31 nm²) that is 25 Å high.", "dft": "Plane-wave PAW DFT, with a cutoff of 570 eV (around which the plane waves fade out), the Γ point alone, Gaussian smearing of 0.02 eV and a dipole correction. Each gas is one molecule in a box, at the same cutoff. Structures were converged on r²SCAN+rVV10's own forces, to 0.03 eV/Å unless a doubt says otherwise, by our optimiser, in which a learned potential only chooses the next point. Each energy is then a single point with a search for lower electronic states, magnetic ones included. The values in HSE06-D3(BJ), rev-vdW-DF2, RPBE and ωB97M-V are such single points on r²SCAN+rVV10's structures, and not those methods' own minima or saddles. RPBE has no dispersion term, so can put a state that dispersion binds, as it does a large adsorbed molecule, far too high.", "search": "Paths were searched with the potential PET-MAD (PET-MAD-S 1.6, learned from r²SCAN without spin), with D3(BJ) added. From 32 choices of reacting atoms it relaxed 271 poses with the bonds half made, tried to climb from 39 of them to saddles, and drove the bonds from 20 other starts, and found 29 paths, repeats included. The choices were of these sorts: W goes to a bridging O of the same Hf atom; W goes to a bridging O that isn't bonded to that Hf atom. 5 of the lowest paths were then tried in the DFT run that was kept. The record gives one that runs downhill from the gas if there is one, and otherwise the lowest, preferring those without side reactions. Each saddle has a negative curvature in DFT, and was followed down on both sides. A lower path, or another reaction altogether, may exist. Any barrier between the gas and the path's start wasn't searched for in DFT.", "zero_point_terms": "They are harmonic, from the vibrations of 14 atoms at and around the reacting bonds, with all the others held.", "warnings": "The optimiser's points go through the program's interface for dynamics, which can warn of a trajectory's energy whenever the search jumps to an unrelated structure. A real change of electronic state at a given structure shows against its single point, and is then listed as a doubt."}, "known_errors": ["This sort of step hasn't been checked against measurements on surfaces.", "A search with twice the effort and another seed led DFT to a highest saddle or a product over 0.1 eV lower in 8 of 28 repeated cases (by up to 1.19 eV), and to another sort of outcome in 3. On bare oxides alone, it found a lower one in 4 of 7. A finer k-mesh changed 14 cases' energies by 0.003 eV on average (0.4% of their mean size), and by at most 0.01.", "Molecules and crystals passed our check of the changes between like cases, against measured or tabulated enthalpies, which include the vibrations that these energies lack. r²SCAN+rVV10's mean errors, with their shares of the enthalpies' mean size, were 0.17 eV (5%) for 19 sublimations of halides, 0.10 eV (9%) for 13 gaseous dimers and adducts, 0.31 eV (33%) for 9 gas reactions that each exchange two to four F for Cl (half of it from InF₃ alone) and 0.33 eV (35%) for 4 reactions that form gaseous acetylacetonates. In the first two groups its values mostly lie above the enthalpies. On r²SCAN+rVV10's structures the four shares were 4, 8, 50 and 52% in HSE06-D3(BJ); 11, 10, 39 and 46% in rev-vdW-DF2; 43, 42, 41 and 53% in RPBE; 4, 5, 35 and 24% in ωB97M-V.", "Energies are electronic ones, extrapolated to no smearing, with no zero-point, thermal or entropy terms and no spin–orbit coupling. They hold for this slab and coverage, and the slab's size wasn't varied for this case.", "Products in which the halogen has also taken the site of one of the surface's O weren't sought, so the series leave out the few that turned up. "], "doubts": ["Some of these results are doubtful; see the notes after them."], "reacting_bonds": {"site_and_mechanism": "W goes to a bridging O of the same Hf atom", "bonds_to_form": ["F113–Hf99", "W109–O106"], "bonds_to_break": ["W109–F113"], "bonds_free_to_break_or_stay": ["O106–Hf99"]}, "outcome": "One saddle was found on the path.", "values": [{"quantity": "barrier, for a part of the step", "definition": "The energy of the saddle less that of the path's start.", "eV": {"r²SCAN+rVV10": 0.44, "HSE06-D3(BJ)": 0.49, "rev-vdW-DF2": 0.44, "RPBE": 0.57, "ωB97M-V": 0.54}, "agreement": "The slab's 4 methods with dispersion span 0.10 eV, or 23% of r²SCAN+rVV10's value.", "zero_point_term_to_add_eV": {"r²SCAN+rVV10": 0.01}}, {"quantity": "saddle's energy from the gas, for a part of the step", "definition": "The energy of the saddle less that of the reactants apart. It's negative where the saddle lies below the gas's level.", "eV": {"r²SCAN+rVV10": -2.9, "HSE06-D3(BJ)": -2.84, "rev-vdW-DF2": -2.36, "RPBE": -1.01, "ωB97M-V": -2.88}, "agreement": "The slab's 4 methods with dispersion agree on the sign, and span 0.54 eV, or 19% of r²SCAN+rVV10's value. RPBE, without dispersion, has the same sign as r²SCAN+rVV10.", "zero_point_term_to_add_eV": {"r²SCAN+rVV10": 0.04}}, {"quantity": "reverse barrier, for a part of the step", "definition": "The energy of the saddle less that of the path's end.", "eV": {"r²SCAN+rVV10": 0.17, "HSE06-D3(BJ)": 0.17, "rev-vdW-DF2": 0.13, "RPBE": 0.02, "ωB97M-V": 0.15}, "agreement": "The slab's 4 methods with dispersion span 0.04 eV, or 24% of r²SCAN+rVV10's value.", "zero_point_term_to_add_eV": {"r²SCAN+rVV10": -0.01}}, {"quantity": "adsorption energy", "definition": "The energy of the path's start less that of the reactants apart. It's negative where the gas binds. That state is a chemically bound adduct, with W109–O106 formed. Only places near the reacting sites were searched.", "eV": {"r²SCAN+rVV10": -3.34, "HSE06-D3(BJ)": -3.33, "rev-vdW-DF2": -2.8, "RPBE": -1.58, "ωB97M-V": -3.42}, "agreement": "The slab's 4 methods with dispersion agree on the sign, and span 0.62 eV, or 19% of r²SCAN+rVV10's value. RPBE, without dispersion, has the same sign as r²SCAN+rVV10.", "zero_point_term_to_add_eV": {"r²SCAN+rVV10": 0.04}}, {"quantity": "reaction energy", "definition": "The energy of the path's end less that of the reactants apart. It's negative where the step releases energy. The product is the minimum in which this path ends, and may not be the lowest.", "eV": {"r²SCAN+rVV10": -3.07, "HSE06-D3(BJ)": -3.01, "rev-vdW-DF2": -2.49, "RPBE": -1.02, "ωB97M-V": -3.03}, "agreement": "The slab's 4 methods with dispersion agree on the sign, and span 0.58 eV, or 19% of r²SCAN+rVV10's value. RPBE, without dispersion, has the same sign as r²SCAN+rVV10.", "zero_point_term_to_add_eV": {"r²SCAN+rVV10": 0.05}}, {"quantity": "reaction energy to the lowest product found", "definition": "The same equation's energy, to the lowest product of a separate search over sites and conformers, which a learned potential proposed and DFT relaxed. No path to that product was calculated. This case's series take this value. Its route or site: W goes to a bridging O of the same Hf atom. In it Hf99 is bonded to O75, O96, O78, O105, F114, O106 and O102; O106 is bonded to W109, Hf99 and Hf82; W109 is bonded to O110, O106, F112, F111, F114 and O102; F113 is bonded to Hf88. In that product the ligand is mainly on another metal atom than the reacting one.", "eV": {"r²SCAN+rVV10": -3.22, "HSE06-D3(BJ)": -3.12, "rev-vdW-DF2": -2.6, "RPBE": -1.15, "ωB97M-V": -3.3}, "agreement": "The slab's 4 methods with dispersion agree on the sign, and span 0.70 eV, or 22% of r²SCAN+rVV10's value. RPBE, without dispersion, has the same sign as r²SCAN+rVV10."}], "notes": ["Where two minima follow each other on the path, the saddle between them wasn't located. They can differ in conformation or in bonding.", "The bond W109–O106 is already made at the path's start, so the reagent is chemically bound there, and any barrier to that bond's forming is unknown.", "The first search's path had its top at -2.90 eV from the reactants apart in r²SCAN+rVV10, and a saddle at which none of the step's bonds was clearly changing. So the search was repeated from another seed. That gave a path whose saddles and end reach -2.90 eV, and whose reaction energy is -3.07 eV. It may have had no saddle, or a higher start. It was less sound or not clearly better, so this record gives the first. The first's reaction energy is -3.07 eV.", "No rate is given, since the barrier or the vibrations that were calculated don't support one.", "HSE06-D3(BJ)'s values are less sure, since the program warned of the saddle (dispersion reference change).", "D3's coefficients for W switch near these structures, by a step of about 0.08 eV for each such atom, so HSE06-D3(BJ)'s values, and any that build on them, are less sure."], "states": {"about": "All of these are r²SCAN+rVV10's, unless a key names another method. An atom's number is its place in the cell, and a bonded neighbour is any atom within about 1.3 times the sum of the covalent radii, which at a saddle can be a mere contact. Energies count from the surface before the step, with any arriving gas far away. An imaginary wavenumber is from DFT's curvature along a direction that the optimiser's model gave, so its size is a lower limit. A slab's gap and edges are those of the whole thin slab at its k-points, surface states and underside included, so they aren't the material's own. Where a molecule has no bound empty level, its LUMO is a state of its box. The dipole is the whole cell's, and is positive where its positive end is on top.", "in_order": [{"state": "the surface before the step", "is": "a minimum", "lengths_Å": {"O106–Hf99": 1.97}, "bonded_neighbours_Å": {"Hf99": "O106 1.97, O75 1.99, O96 2.11, O78 2.24, O102 2.25, O105 2.26", "O106": "Hf82 1.97, Hf99 1.97"}, "bader_charges_e": {"Hf99": 2.69, "O106": -1.25}, "gap_eV": {"r²SCAN+rVV10": 4.56, "HSE06-D3(BJ)": 5.67}, "band_edges_from_the_vacuum_eV": {"r²SCAN+rVV10": {"highest_filled": -6.86, "lowest_empty": -2.3}, "HSE06-D3(BJ)": {"highest_filled": -7.54, "lowest_empty": -1.87}}, "dipole_e_Å": 0.0}, {"state": "the arriving gas", "is": "a molecule of WOF₄", "lengths_Å": {"W109–F113": 1.85}, "bonded_neighbours_Å": {"W109": "O110 1.68, F114 1.85, F111 1.85, F113 1.85, F112 1.85", "F113": "W109 1.85"}, "bader_charges_e": {"W109": 3.23, "F113": -0.61}, "homo_lumo_gap_eV": {"r²SCAN+rVV10": 5.48, "HSE06-D3(BJ)": 6.8}}, {"state": "the path's start", "is": "a minimum", "energy_eV": -3.34, "lengths_Å": {"F113–Hf99": 2.08, "W109–O106": 1.85, "W109–F113": 2.21, "O106–Hf99": 2.33}, "bonded_neighbours_Å": {"Hf99": "O96 2.03, O75 2.09, O78 2.12, O105 2.20, O102 2.25, O106 2.33, F113 2.08", "O106": "W109 1.85, Hf82 2.13, Hf99 2.33", "W109": "O110 1.69, O106 1.85, F111 1.84, F112 1.85, F114 2.05, F113 2.21", "F113": "Hf99 2.08, W109 2.21"}, "bader_charges_e": {"Hf99": 2.76, "O106": -1.2, "W109": 3.21, "F113": -0.76, "sum over the atoms from the gas": -0.36}, "gap_eV": {"r²SCAN+rVV10": 3.26, "HSE06-D3(BJ)": 4.35}, "dipole_e_Å": -0.51, "other_bonds_since_the_reactants": "Hf88–F114 formed"}, {"state": "intermediate 1", "is": "a minimum", "energy_eV": -2.95, "lengths_Å": {"F113–Hf99": 1.95, "W109–O106": 1.78, "W109–F113": 3.11, "O106–Hf99": 2.61}, "other_bonds_since_the_reactants": "Hf88–F114 and Hf91–O110 formed"}, {"state": "the saddle", "is": "a saddle", "energy_eV": -2.9, "lengths_Å": {"F113–Hf99": 1.93, "W109–O106": 1.78, "W109–F113": 3.54, "O106–Hf99": 2.65}, "angles_deg": {"W109–F113–Hf99": 95, "O106–Hf99–F113": 68, "F113–W109–O106": 45, "Hf99–O106–W109": 139}, "imaginary_wavenumber_per_cm": 38, "bonded_neighbours_Å": {"Hf99": "F113 1.93, O96 2.05, O78 2.11, O75 2.13, O105 2.17, O102 2.29, O106 2.65", "O106": "W109 1.78, Hf82 2.18, Hf99 2.65", "W109": "O110 1.74, O106 1.78, F112 1.83, F111 1.84, F114 2.02", "F113": "Hf99 1.93"}, "bader_charges_e": {"Hf99": 2.75, "O106": -1.09, "W109": 3.18, "F113": -0.72, "sum over the atoms from the gas": -0.44}, "gap_eV": {"r²SCAN+rVV10": 2.52, "HSE06-D3(BJ)": 3.59}, "dipole_e_Å": -0.32, "other_bonds_since_the_reactants": "Hf88–F114 and Hf91–O110 formed"}, {"state": "the path's end", "is": "a minimum", "energy_eV": -3.07, "lengths_Å": {"F113–Hf99": 1.91, "W109–O106": 1.82, "W109–F113": 3.85, "O106–Hf99": 2.58}, "bonded_neighbours_Å": {"Hf99": "F113 1.91, O96 2.05, O78 2.13, O75 2.15, O105 2.17, O102 2.31, O106 2.58", "O106": "W109 1.82, Hf82 2.14, Hf99 2.58", "W109": "O110 1.77, O106 1.82, O103 2.14, F112 1.83, F111 1.85, F114 2.09", "F113": "Hf99 1.91"}, "bader_charges_e": {"Hf99": 2.76, "O106": -1.12, "W109": 3.2, "F113": -0.71, "sum over the atoms from the gas": -0.46}, "gap_eV": {"r²SCAN+rVV10": 2.75, "HSE06-D3(BJ)": 3.83}, "dipole_e_Å": -0.52, "other_bonds_since_the_reactants": "Hf88–F114, Hf91–O110 and O103–W109 formed"}]}, "structures": {"about": "Positions in Å of the reacting groups and the atoms that hold them, with the vacuum along +z. The minima and saddles are r²SCAN+rVV10's. The slab is periodic in its plane, so two bonded atoms may be printed a cell apart.", "the path's start": "O75 -0.28 2.52 12.37; O78 -3.02 3.55 12.64; Hf82 1.52 1.67 13.17; Hf88 1.97 5.63 13.44; Hf91 4.48 3.21 13.62; O96 -0.04 5.06 13.48; Hf99 -1.31 3.53 13.89; O102 -2.38 1.57 14.23; O103 3.29 1.63 14.26; O105 -2.38 5.41 14.26; O106 0.64 2.67 14.83; W109 0.94 3.38 16.51; O110 2.55 2.96 16.82; F111 0.13 2.05 17.48; F112 0.55 4.69 17.76; F113 -1.15 3.82 15.94; F114 1.56 5.05 15.49", "the saddle": "O75 -0.26 2.53 12.42; O78 -3.05 3.57 12.66; Hf82 1.52 1.64 13.13; Hf88 1.99 5.66 13.41; Hf91 4.49 3.23 13.70; O96 -0.01 5.06 13.61; Hf99 -1.36 3.55 13.93; O102 -2.41 1.53 14.15; O103 3.23 1.53 14.31; O105 -2.39 5.43 14.27; O106 0.93 2.68 14.96; W109 2.10 3.15 16.21; O110 3.78 3.44 15.86; F111 2.20 1.56 17.13; F112 1.51 3.94 17.75; F113 -1.41 3.45 15.85; F114 1.79 5.02 15.52", "the path's end": "O75 -0.28 2.53 12.40; O78 -3.04 3.55 12.67; Hf82 1.46 1.66 13.11; Hf88 1.99 5.63 13.44; Hf91 4.52 3.28 13.69; O96 -0.01 5.06 13.61; Hf99 -1.35 3.55 13.96; O102 -2.42 1.51 14.15; O103 3.09 1.57 14.46; O105 -2.38 5.43 14.27; O106 0.85 2.60 14.92; W109 2.29 2.82 16.00; O110 3.95 3.39 15.80; F111 2.40 1.23 16.94; F112 1.71 3.49 17.61; F113 -1.50 3.43 15.86; F114 1.91 4.79 15.44"}, "notes_on_the_results": {"doubts": ["W109–F113 parted between the path's start and intermediate 1, where no saddle was located, so the saddles given are those of other parts of the step.", "At the saddle none of the step's own bonds is clearly forming or breaking: each is either well beyond a bond's length or little changed by the unstable mode, in which W109 moves most. So it's either a very loose saddle or that of another motion on the way, such as a group's turning. Values that rest on it are this path's, and a better path may lie lower."]}, "run_times": ["search for a molecule's low forms with the learned potential OrbMol-v2 (6 atoms): 17 s on 8 vCPUs (AMD EPYC).", "search for the step's paths with the learned potential PET-MAD and D3(BJ), 2 runs (114 atoms): 6,518 to 10,261 s each on 16 vCPUs (AMD EPYC).", "r²SCAN+rVV10 relaxation, with the learned potential PET-MAD choosing the steps, 14 runs (108 to 114 atoms): 38 to 179 s each on 16 vCPUs (AMD EPYC, AMD EPYC 9755, Intel Xeon).", "r²SCAN+rVV10 single point, with a search for lower electronic states, 22 runs (108 to 114 atoms): 96 to 544 s each on 16 vCPUs (AMD EPYC, AMD EPYC 9755, Intel Xeon, Intel Xeon Platinum 8259CL).", "r²SCAN+rVV10 relaxation of a molecule in the DFT code, with the learned potential PET-MAD choosing the steps (6 atoms): 19 s on 8 vCPUs (AMD EPYC).", "r²SCAN+rVV10 single point of a molecule in the DFT code, with a search for lower electronic states (6 atoms): 24 s on 8 vCPUs (AMD EPYC).", "r²SCAN+rVV10 search for saddles and their ends in the DFT code, with the learned potential PET-MAD choosing the steps, 2 runs (114 atoms): 1,099 to 1,155 s each on 16 vCPUs (AMD EPYC).", "search for the lowest product with the learned potential PET-MAD and D3(BJ) (114 atoms): 772 s on 16 vCPUs (AMD EPYC).", "rev-vdW-DF2 single point, with a search for lower electronic states, 3 runs (108 to 114 atoms): 56 to 111 s each on 16 vCPUs (AMD EPYC, Intel Xeon).", "RPBE single point, with a search for lower electronic states, 3 runs (108 to 114 atoms): 41 to 121 s each on 16 vCPUs (AMD EPYC, AMD EPYC 9755, Intel Xeon).", "HSE06-D3(BJ) single point, with a search for lower electronic states (114 atoms): 787 s on 16 vCPUs (Intel Xeon).", "ωB97M-V single point, with a search for lower electronic states (114 atoms): 1,711 s on 16 vCPUs (AMD EPYC).", "rev-vdW-DF2 single point of a molecule in the DFT code, with a search for lower electronic states (6 atoms): 25 s on 8 vCPUs (AMD EPYC 9755).", "RPBE single point of a molecule in the DFT code, with a search for lower electronic states (6 atoms): 12 s on 8 vCPUs (AMD EPYC 9755).", "HSE06-D3(BJ) single point of a molecule in the DFT code, with a search for lower electronic states (6 atoms): 38 s on 8 vCPUs (AMD EPYC 9755).", "ωB97M-V single point of a molecule in the DFT code, with a search for lower electronic states (6 atoms): 99 s on 8 vCPUs (Intel Xeon).", "HSE06-D3(BJ) single point, with a search for lower electronic states, 2 runs (108 to 114 atoms): 24 s each on one H100.", "ωB97M-V single point, with a search for lower electronic states (108 atoms): 42 s on one H200.", "rev-vdW-DF2 single points on 3 structures in the DFT code, with a search for lower electronic states, 2 runs (114 atoms): 230 to 266 s each on 16 vCPUs (Intel Xeon, Intel Xeon 6975P-C).", "RPBE single points on 3 structures in the DFT code, with a search for lower electronic states, 2 runs (114 atoms): 240 to 280 s each on 16 vCPUs (AMD EPYC 9755, Intel Xeon).", "HSE06-D3(BJ) single points on 3 structures in the DFT code, with a search for lower electronic states (114 atoms): 2,307 s on 16 vCPUs (AMD EPYC 9755).", "ωB97M-V single points on 3 structures in the DFT code, with a search for lower electronic states, 2 runs (114 atoms): 160 to 167 s each on one H100.", "r²SCAN+rVV10 force constants by finite differences in the DFT code, 7 runs (108 to 114 atoms): 394 to 1,540 s each on 16 vCPUs (AMD EPYC, Intel Xeon 6975P-C).", "r²SCAN+rVV10 force constants by finite differences in the DFT code (6 atoms): 235 s on 8 vCPUs (Intel Xeon).", "ωB97M-V single point, with a search for lower electronic states (114 atoms): 59 s on one H100.", "HSE06-D3(BJ) single points on 3 structures in the DFT code, with a search for lower electronic states (114 atoms): 61 s on one H100."]}